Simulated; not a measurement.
{"formula": "C18H8Cl4O2", "space_group": "C2/c", "property": "effective masses", "method": {"name": "r²SCAN+rVV10 without spin–orbit coupling or phonons, as the bare bands' conductivity masses, averaged over each edge's carriers at 300 K", "program": "The DFT code and BoltzTraP2 26.3.1"}, "notes": ["A carrier's mass is the harmonic mean over directions.", "The distance to the next band is the least at one k-point, among the states within 0.1 eV of the edge.", "A density-of-states mass gives the effective density of states at 300 K, and can lie under the conductivity mass where a band isn't parabolic.", "Coordinates of k are in the reciprocal axes of the conventional cell.", "The remaining notes are on the crystal's structure and ground state.", "In a crystal of molecules, the gap in r²SCAN+rVV10 was typically 35 to 45% narrower than by G₀W₀ in our tests."], "caution": "Some of these results are doubtful; see the notes after them.", "structure": {"cell": {"a": 15.648, "b": 8.637, "c": 13.162, "beta": 120.66}, "sites": [["C", "8f", 0.0451, 0.0752, 0.3472], ["C", "8f", 0.0705, 0.059, 0.2474], ["C", "8f", 0.0738, 0.3131, 0.4821], ["C", "8f", 0.0816, 0.2357, 0.395], ["C", "8f", 0.115, 0.4606, 0.5144], ["C", "8f", 0.1297, 0.3054, 0.3417], ["C", "8f", 0.1312, 0.2026, 0.2545], ["C", "8f", 0.1615, 0.469, 0.9596], ["C", "8f", 0.1695, 0.4539, 0.3724], ["H", "8f", 0.0381, 0.2595, 0.5253], ["H", "8f", 0.112, 0.4772, 0.0841], ["H", "8f", 0.1924, 0.3541, 0.9871], ["H", "8f", 0.207, 0.5051, 0.3304], ["O", "8f", 0.1698, 0.2237, 0.1959], ["Cl", "8f", 0.0918, 0.0622, 0.962], ["Cl", "8f", 0.1293, 0.1107, 0.7441]], "relaxed_in": "r²SCAN+rVV10", "starting_structure": "a measured one from the Crystallography Open Database"}, "values": {"electron_mass_mₑ": 2.8, "electron_masses_by_direction_mₑ": {"along b": 2.5, "at 3° from [10−1]": 2.7, "at 9° from [101]": 3.5}, "electron_density_of_states_mass_mₑ": 2.5, "effective_density_of_conduction_states_at_300_K_per_cm3": 9.9e+19, "conduction_bottom_at": "Γ", "distance_to_the_next_conduction_band_eV": 0.0, "hole_mass_mₑ": 3.7, "hole_masses_by_direction_mₑ": {"at 13° from a": 1.9, "along b": 6.4, "at 13° from the normal to the ab plane": 7.6}, "hole_density_of_states_mass_mₑ": 5.2, "effective_density_of_valence_states_at_300_K_per_cm3": 3e+20, "valence_top_at": "near k = (1, 0.23, 0)", "distance_to_the_next_valence_band_eV": 0.0}, "ground_state": {"method": "r²SCAN+rVV10", "program": "dft", "energy_above_hull_meV_per_atom": 300, "magnetic_order": "none"}, "notes_on_the_results": {"notes": ["The remaining notes are on the crystal's structure and ground state.", "Its volume ends 5% smaller than in the measured structure from which it began. The calculation leaves out thermal and zero-point expansion."], "on_the_method": {"known_error": "We have no test on crystals of molecules or on bands as narrow as its holes', whose masses depend strongly on the functional, and whose real carriers often hop as small polarons."}}, "run_times": {"this_property": ["r²SCAN+rVV10 single point with band energies, 6 runs (64 atoms, 12 k-points): from 8 s (bands at 23 k-points) to 1.9 min (bands at 251 k-points) on 16 vCPUs, summing to 5.5 min.", "BoltzTraP2, band interpolation and Boltzmann transport (64 atoms, 4 bands, 415 irreducible k-points): 3 s on 4 vCPUs (AMD EPYC).", "Together these used 87 vCPU-minutes."]}}